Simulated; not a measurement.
{"formula": "BaHgO2", "space_group": "R-3m", "property": "band gap under pressure", "method": {"name": "r²SCAN, from cells of slightly less and more volume with the shape and atoms relaxed, at 0 K", "program": "dft", "known_error": "In our tests of r²SCAN on nine mostly stiff crystals without moments, the gap's dE/d ln V was on average 1.0 eV from the measured one and its dE/dP 7 meV per GPa, though a soft crystal's error per GPa can be many times that."}, "notes": ["The slopes leave out spin–orbit coupling, which can change them.", "The remaining notes are on the crystal's structure and ground state.", "The gap in r²SCAN is typically 20 to 30% too narrow, by our tests."], "caution": "Some of these results are doubtful; see the notes after them.", "values": {"gap_slope_with_pressure_meV_per_GPa": 20.4, "gap_slope_with_log_volume_eV": -0.96, "least_direct_gap_slope_with_log_volume_eV": 1.13, "hydrostatic_bulk_modulus_GPa": 47.2}, "structure": {"cell": {"a": 4.125, "c": 19.403}, "sites": [["Ba", "3a", 0, 0, 0], ["Hg", "3b", 0, 0, 0.5], ["O", "6c", 0, 0, 0.3988]], "relaxed_in": "r²SCAN", "starting_structure": "a calculated one from the Materials Project"}, "ground_state": {"method": "r²SCAN", "program": "dft", "energy_above_hull_meV_per_atom": 0, "band_gap_eV": 2.89, "band_gap_with_spin_orbit_eV": 2.89, "magnetic_order": "none"}, "notes_on_the_results": {"notes": ["With 2% less and more volume (steps of 0.02 in ln V), and the shape and atoms relaxed, the pressure changes by +0.98 and −0.90 GPa, which is a bulk modulus of 47.2 GPa. Each 1% of volume changes a by 0.49% and c by 0.02%.", "The r²SCAN gap changes by +19 meV when squeezed and by −19 meV when stretched, so dE/d ln V is −0.96 eV and dE/dP is 20.4 meV per GPa.", "The least direct gap changes by −24 meV when squeezed and by +22 meV when stretched, so its dE/d ln V is 1.13 eV and its dE/dP is −24.0 meV per GPa.", "A slope of under 1 eV in the volume is within the method's error, so even its sign is unsure.", "The remaining notes are on the crystal's structure and ground state.", "Only estimates put some other structures of this formula higher, so one may still be lower. They rest partly on a stored DFT result in the DFT code's r²SCAN+rVV10, shifted by a fit to the scale of the DFT code's r²SCAN, and partly on structures that a learned potential relaxed, and DFT didn't."]}, "run_times": {"this_property": ["r²SCAN relaxation in a fixed cell, 5 runs (4 atoms, 500 k-points): from 7 s (2 steps) to 12 s (3 steps) on 4 vCPUs (AMD EPYC), summing to 47 s.", "r²SCAN single point with band energies, 3 runs (4 atoms, 108 k-points, bands at 40 k-points): 5 s each on 4 vCPUs (AMD EPYC), summing to 15 s.", "Together these used 4.1 vCPU-minutes."]}}